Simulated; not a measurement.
{"series": "On bare rutile GeO₂(110), one Ge atom takes 2 of an anionic ligand", "what_changes": "the ligand", "about": "These values are gathered from the members' own records, and the series may have further members that aren't given here. A pair of members is compared in the methods that have both. The methods disagree on it if two put it in opposite orders, each by more than any stated margin, and it's otherwise too close to tell if one is within that margin. Signs are counted likewise. A percentage is null where the mean size is within the margin. Agreement between methods doesn't show that they're right.", "quantities": [{"quantity": "the energy to take up the last ligand from its acid, in eV", "methods_and_checks": ["A model of a step in thermal atomic layer etching. Materials and reagents are varied systematically, so this pair needn't be a known or workable etch. Each value is the energy of its equation's right side less the left, so a large positive one is a very unfavourable step. What isn't in square brackets is a gas. Each gas is the one written molecule, though some would condense or form dimers, as those of Al and Ga do strongly. Plane-wave PAW DFT, with no zero-point terms. Learned potentials proposed the structures, r²SCAN+rVV10 converged them, and any other method is a single point on those. RPBE has no dispersion term, so can put a state that dispersion binds, as it does a large adsorbed molecule, far too high. This sort missed our check against whether acetylacetone etches oxide powders continuously, a little or not at all, which tests only an order. Over 9 cases, the energy of an atom's whole removal from one flat face in r²SCAN+rVV10 put 7 of 20 like pairs (35%) in the measured order, where the mark was 75% and chance gives 50%. So these energies alone don't tell which oxides an acid etches. No other acid was tested. Split afterwards, 4 of 6 pairs of one valence were right, but only 3 of the other 14. The likely reason is that these energies lack the entropy of the gas that is used up, and so favour a metal that takes more ligands. With two or more ligands on the atom, one search alone can miss a far lower form. "], "members": [{"member": "HCOO", "note": "[Ge with 1 HCOO, 1 H] + HCOOH → [Ge with 2 HCOO, 2 H]. By a learned potential, the surface with 2 HCOO on its Ge atom and 2 H on its O atoms is metastable by about 2.2 eV. Its own record lists a doubt.", "r²SCAN+rVV10": -0.16, "HSE06-D3(BJ)": 0.1, "rev-vdW-DF2": -0.03, "RPBE": 0.9, "ωB97M-V": -0.1}, {"member": "acac", "note": "[Ge with 1 acac, 1 H] + Hacac → [Ge with 2 acac, 2 H]. With 2 acac, the Ge atom has moved 4.5 Å from its site, and is already partly removed. acac is acetylacetonate. By a learned potential, the surface with 2 acac on its Ge atom and 2 H on its O atoms is metastable by about 2.0 eV. Its own record lists a doubt.", "r²SCAN+rVV10": 0.1, "HSE06-D3(BJ)": 0.25, "rev-vdW-DF2": 0.08, "RPBE": 1.18, "ωB97M-V": 0.03}, {"member": "hfac", "note": "[Ge with 1 hfac, 1 H] + Hhfac → [Ge with 2 hfac, 2 H]. With 2 hfac, the Ge atom has moved 2.2 Å from its site, and is already partly removed. hfac is hexafluoroacetylacetonate. By a learned potential, the surface with 2 hfac on its Ge atom and 2 H on its O atoms is metastable by about 2.3 eV. Its own record lists a doubt.", "r²SCAN+rVV10": 0.33, "HSE06-D3(BJ)": 0.66, "rev-vdW-DF2": 0.45, "RPBE": 1.55, "ωB97M-V": 0.36}], "agreement": {"margin": 0.03, "all methods but RPBE": {"on_each_member's_sign": {"agree": 1, "disagree": 1, "too_close_to_tell": 1}, "on_each_pair's_order": {"agree": 3, "disagree": 0}}, "all methods": {"on_each_member's_sign": {"agree": 1, "disagree": 1, "too_close_to_tell": 1}, "on_each_pair's_order": {"agree": 3, "disagree": 0}}, "HSE06-D3(BJ) against r²SCAN+rVV10": {"on_each_member's_sign": {"agree": 2, "disagree": 1}, "on_each_pair's_order": {"agree": 3, "disagree": 0}, "mean_difference": 0.247, "mean_absolute_difference_as_percent_of_the_mean_size": 125.4, "mean_absolute_difference_in_changes_between_members_as_percent_of_their_mean_size": 36.7}, "rev-vdW-DF2 against r²SCAN+rVV10": {"on_each_member's_sign": {"agree": 2, "disagree": 0, "too_close_to_tell": 1}, "on_each_pair's_order": {"agree": 3, "disagree": 0}, "mean_difference": 0.0767, "mean_absolute_difference_as_percent_of_the_mean_size": 45.8, "mean_absolute_difference_in_changes_between_members_as_percent_of_their_mean_size": 30.6}, "ωB97M-V against r²SCAN+rVV10": {"on_each_member's_sign": {"agree": 2, "disagree": 0, "too_close_to_tell": 1}, "on_each_pair's_order": {"agree": 3, "disagree": 0}, "mean_difference": 0.00667, "mean_absolute_difference_as_percent_of_the_mean_size": 27.1, "mean_absolute_difference_in_changes_between_members_as_percent_of_their_mean_size": 26.5}, "RPBE against r²SCAN+rVV10": {"on_each_member's_sign": {"agree": 2, "disagree": 1}, "on_each_pair's_order": {"agree": 3, "disagree": 0}, "mean_difference": 1.12, "mean_absolute_difference_as_percent_of_the_mean_size": 569.5, "mean_absolute_difference_in_changes_between_members_as_percent_of_their_mean_size": 32.7}}}]}